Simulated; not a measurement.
{"formula": "La4RuRh", "space_group": "P2_1/c", "property": "relaxed structure and formation energy", "method": {"name": "r²SCAN", "program": "dft", "known_error": "On alloys and other crystals with few anions or none in our tests, it missed measured formation enthalpies by 0.05 eV per atom and volumes by 1.5% on average. Its competing phases and elements may have used any of our builds. Put on one zero, their energies agreed within 0.13 meV per atom in nine of ten, but about one magnetic run in fifty ended in another state."}, "notes": ["A learned potential took the relaxation's first steps, and DFT finished it. No distortion of lower symmetry was looked for, except any that an order of spins or orbitals brings, so the crystal may be unstable against one.", "The hull is built from a list of measured and predicted phases of these elements, in the same method. Most of those were relaxed by a learned potential and then loosely by DFT, which in a few left the potential's cell as it was.", "In our tests the cohesive energies of 22 transition metals missed by 0.4 eV per atom on average, and a compound carries its elements' errors in proportion.", "The states at the Fermi level are averaged over about 0.1 eV.", "A label such as La1 counts that element's sites, in the structure's order.", "The formation energy is relative to double hcp La, hcp Ru and fcc Rh.", "Our list of phases has no other structure of this formula, so none was compared."], "structure": {"cell": {"a": 8.013, "b": 6.721, "c": 8.019, "beta": 115.36}, "sites": [["La", "4e", 0.1589, 0.2245, 0.3326], ["La", "4e", 0.3356, 0.7112, 0.6549], ["Ru", "2a", 0, 0, 0], ["Rh", "2d", 0.5, 0, 0.5]], "relaxed_in": "r²SCAN", "before_relaxation": {"source": "a calculated one from the Alexandria database", "space_group": "P2_1/c", "cell": {"a": 8.056, "b": 6.696, "c": 8.064, "beta": 116.01}, "sites": [["La", "4e", 0.1617, 0.2335, 0.3296], ["La", "4e", 0.3324, 0.7203, 0.6583], ["Ru", "2a", 0, 0, 0], ["Rh", "2d", 0.5, 0, 0.5]]}}, "values": {"formation_energy_eV_per_atom": -0.448, "energy_above_hull_meV_per_atom": 19, "cohesive_energy_eV_per_atom": 5.03, "band_gap_eV": 0.0, "states_at_fermi_level_per_eV_per_atom": 0.69, "unenhanced_sommerfeld_coefficient_mJ_per_K2_per_mol_of_atoms": 1.63, "density_g_per_cm3": 6.46, "volume_Å3_per_atom": 32.52, "magnetic_order": "none", "dimensions_of_bonding": 3, "is_polar": false, "nearest_neighbours_Å": {"La–Ru": 2.82, "La–Rh": 2.88}, "neighbours": {"La1": "2 Ru at 2.85 and 2.88 Å, 1 Rh at 2.90 Å and 10 La at 3.79 to 4.21 Å", "La2": "1 Ru at 2.82 Å, 2 Rh at 2.88 and 2.91 Å and 10 La at 3.79 to 4.21 Å", "Ru": "6 La (2 at 2.82, 2 at 2.85 and 2 at 2.88 Å) [octahedron, angles 84 to 96°]", "Rh": "6 La (2 at 2.88, 2 at 2.90 and 2 at 2.91 Å) [octahedron, angles 82 to 98°]"}, "lowest_mixture_of_other_formulas": [{"formula": "La2Ru", "space_group": "Pnma", "share_of_atoms": 0.5, "formation_energy_eV_per_atom": -0.319, "structure_is_from": "OQMD"}, {"formula": "La7Rh3", "space_group": "P6_3mc", "share_of_atoms": 0.278, "formation_energy_eV_per_atom": -0.572, "structure_is_from": "the Materials Project"}, {"formula": "La5Rh3", "space_group": "P-1", "share_of_atoms": 0.222, "formation_energy_eV_per_atom": -0.67, "structure_is_from": "Alexandria"}], "energy_above_that_mixture_meV_per_atom": 19}, "notes_on_the_results": {"notes": ["No lower state came from starting with parallel spins."]}, "run_times": {"relaxation_and_ground_state": ["The learned potential PET-MAD, first guess at the structure, which DFT may not use (12 atoms): 19 s on 4 vCPUs (AMD EPYC).", "r²SCAN single point, 2 runs (12 atoms): 24 s (90 k-points, light settings) and 55 s (36 k-points, spin-polarised) on 4 vCPUs (AMD EPYC).", "r²SCAN single point, 3 runs (12 atoms): from 16 s to 24 s (both of those: 90 k-points, spin-polarised, light settings) on 16 vCPUs (AMD EPYC), summing to 57 s.", "r²SCAN relaxation (12 atoms, 96 k-points, 5 steps): 19 s on 16 vCPUs (AMD EPYC).", "r²SCAN single point with band energies (12 atoms, 120 k-points, bands at 198 k-points): 31 s on 16 vCPUs (AMD EPYC).", "Together these used 35 vCPU-minutes."]}}